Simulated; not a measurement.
{"formula": "CrPaTe4", "space_group": "C2/m", "property": "one free layer's structure and bands, and the energy to peel it off the crystal", "method": {"name": "r²SCAN+rVV10, with HSE06 for the gap that is marked so", "program": "dft", "known_error": "Layers with moments or a Hubbard U are all but untested against measurement, and in our tests of r²SCAN+rVV10 on others its exfoliation energies lay within the wide scatter of measurements for three crystals and 35% under the one measurement for a fourth, the gaps of 11 monolayers were on average a fifth narrower than tunnelling spectra give on a substrate (which itself narrows them), and the ionisation energies of three dichalcogenides were within 0.15 eV of the usual values on a substrate, so that with the narrow gaps their affinities came out 0.4 to 0.6 eV too large, while wide-gap BN's ionisation energy was 1.5 eV too small. Those tests were all without HSE06."}, "notes": ["The gap is called direct or indirect in the zone of the layer's magnetic cell.", "Here k is in the reciprocal vectors of the layer's cell.", "The layer's other figures leave out spin–orbit coupling.", "The free layer keeps the order of spins that it has within the crystal, and no other was tried.", "The shortest contact between the crystal's layers is Te–Te.", "The layer was relaxed with about 14 Å of vacuum between its images, keeping its symmetry, and wasn't tested for distortions or unstable vibrations. Its cell is converged to about 0.3% by its stress, with any steps made between relaxations in fixed cells.", "The space group and the ground state are the bulk crystal's, as are the sizes of the errors in the later notes, though their warnings about the method hold for the layer too.", "The remaining notes are on the crystal's structure and ground state.", "Few compounds of Pa have been made, so a missing competing phase is likelier than usual.", "Without a U, the gap in r²SCAN+rVV10 of a compound with moments on an open d shell can be several times too narrow.", "With spin–orbit coupling a gap in r²SCAN+rVV10 is usually too narrow, so it needn't be nearer the real one than the gap without.", "r²SCAN+rVV10 can choose the wrong magnetic order, or give one to a crystal that really has none."], "caution": "Some of these results are doubtful; see the notes after them.", "values": {"exfoliation_energy_meV_per_Å2": 18.4, "exfoliation_energy_meV_per_atom": 87, "exfoliation_energy_from_a_better_stacking_meV_per_Å2": 19.0, "layer_band_gap_eV": 0.98, "layer_gap_is_direct": null, "layer_least_direct_gap_eV": 1.04, "layer_least_direct_gap_at": "Γ", "layer_band_gap_hse06_eV": 1.53, "layer_band_gap_with_spin_orbit_eV": 0.8, "layer_ionisation_energy_eV": 5.63, "layer_electron_affinity_eV": 4.65, "layer_magnetic_order": "antiferromagnetic", "layer_thickness_between_outermost_nuclei_Å": 3.56, "layer_strain_when_freed_percent": 0.0, "layer_spacing_in_the_crystal_Å": 6.8, "shortest_contact_between_layers_Å": 3.96}, "structure": {"free_layer": {"layer_group_in_its_standard_setting": "p2/m11", "cell": {"a": 4.167, "b": 13.652, "gamma": 90.0}, "columns": ["element", "x", "y", "height_Å", "moment_within_its_sphere_μB"], "atoms": [["Cr", 0.0, 0.0, 0.0, -3.22], ["Cr", 0.0, 0.5, 0.0, 3.22], ["Pa", 0.5, 0.25, 0.0, 0.0], ["Pa", 0.5, 0.75, 0.0, 0.0], ["Te", 0.0, 0.1588, -1.781, 0.05], ["Te", 0.0, 0.6588, -1.781, -0.05], ["Te", 0.5, 0.43, -1.637, -0.1], ["Te", 0.5, 0.93, -1.637, 0.1], ["Te", 0.5, 0.07, 1.637, 0.1], ["Te", 0.5, 0.57, 1.637, -0.1], ["Te", 0.0, 0.3412, 1.781, -0.05], ["Te", 0.0, 0.8412, 1.781, 0.05]], "relaxed_in": "r²SCAN+rVV10"}, "bulk_crystal": {"cell": {"a": 15.298, "b": 4.167, "c": 6.826, "beta": 117.19}, "sites": [["Cr", "2a", 0, 0, 0], ["Pa", "2d", 0, 0.5, 0.5], ["Te", "4i", 0.1303, 0, 0.8151], ["Te", "4i", 0.3788, 0, 0.7353]], "relaxed_in": "r²SCAN+rVV10", "starting_structure": "a calculated one from the Alexandria database"}}, "ground_state": {"method": "r²SCAN+rVV10", "program": "dft", "energy_above_hull_meV_per_atom": 53, "magnetic_order": "antiferromagnetic"}, "notes_on_the_results": {"notes": ["By an estimate from runs of rigid layers, the crystal would gain 0.6 meV/Å² by sliding its layers to another stacking.", "The layer's gap comes out indirect, with its valence top at Γ and its conduction bottom at a point near k = (0.4, 0.5), but by under 0.1 eV, too little for the method to settle.", "In HSE06, by the DFT code, at the same positions and without spin–orbit coupling, the layer's gap is 1.53 eV. The crystal's gap in HSE06 is 1.36 eV.", "In the DFT code's r²SCAN+rVV10, the layer's gap is 0.80 eV with spin–orbit coupling and 0.98 eV without. The run with the coupling was started with the spins along the layer's normal.", "The cell given is the layer's magnetic one, with 2 times the area of its chemical cell."]}, "run_times": {"this_property": ["r²SCAN+rVV10 single point, 10 runs (12 atoms, spin-polarised): from 25 s (24 k-points, cell with vacuum) to 64 s (144 k-points) on 16 vCPUs (Intel Xeon), summing to 7.3 min.", "r²SCAN+rVV10 relaxation in a fixed cell, 3 runs (12 atoms, 24 k-points, spin-polarised, cell with vacuum): from 26 s to 38 s (both of those: 5 steps) on 16 vCPUs (Intel Xeon), summing to 98 s.", "r²SCAN+rVV10 single point with band energies, 5 runs (12 atoms, spin-polarised): from 30 s (12 k-points, bands at 15 k-points) to 2.0 min (24 k-points, bands at 56 k-points, cell with vacuum) on 16 vCPUs (Intel Xeon), summing to 6.0 min.", "HSE06 single point with band energies (12 atoms, 6 k-points, bands at 5 k-points, spin-polarised, cell with vacuum): 10 min on 32 vCPUs (Intel Xeon).", "HSE06 single point with band energies (12 atoms, 30 k-points, bands at 6 k-points, spin-polarised): 15 min on 16 vCPUs (Intel Xeon).", "PBEsol+U single point (12 atoms, 12 k-points, spin-polarised): 21 s on 4 vCPUs (Intel Xeon).", "HSE06 single point (12 atoms, 30 k-points, spin-polarised): 6.2 min on 16 vCPUs (Intel Xeon).", "r²SCAN+rVV10+SOC single point with band energies, 2 runs (12 atoms, 12 k-points): 77 s (bands at 15 k-points) and 2.1 min (with a search for the band edges over many further k-points) on 16 vCPUs (Intel Xeon).", "Together these used 16 vCPU-hours."]}}